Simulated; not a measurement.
{"formula": "MnVCl6", "space_group": "P1", "property": "magnetocrystalline anisotropy and orbital moments", "method": {"name": "r²SCAN with spin–orbit coupling, in the projected form, by second variation, without the spins' canting", "program": "dft", "known_error": "Our tests hardly cover such a crystal, and so don't give its error. r²SCAN has no unique form for spins that can tilt. On 60 random magnets with small cells, in the DFT code but with older PAW data and coarser k-meshes, the spin–orbit part in its multicollinear form, which we trust less, differed from the projected form's by a median of 21%, and had the other sign for 6."}, "notes": ["The anisotropy field is 2K/M, the magnetic hardness is √(K/μ₀M²), and the bound on the energy product is for a coercivity as large as that field.", "The anisotropy is for 0 K, and includes the dipolar energy. We haven't tested the orbital moments against measurements.", "The remaining notes are on the crystal's structure and ground state.", "In our tests on five chlorides and bromides, the gap in r²SCAN with a U was up to 1.5 eV too narrow.", "r²SCAN+U+rVV10 can choose the wrong magnetic order, or give one to a crystal that really has none."], "caution": "Some of these results are doubtful; see the notes after them.", "structure": {"cell": {"a": 6.037, "b": 6.03, "c": 6.094, "alpha": 79.33, "beta": 71.84, "gamma": 61.99}, "sites": [["Mn", "1a", 0, 0, 0], ["V", "1a", 0.6577, 0.6572, 1.0011], ["Cl", "1a", 0.0487, 0.3389, 0.7745], ["Cl", "1a", 0.2632, 0.9735, 0.224], ["Cl", "1a", 0.4293, 0.6837, 0.7522], ["Cl", "1a", 0.5992, 0.3436, 0.2512], ["Cl", "1a", 0.7639, 0.9852, 0.7697], ["Cl", "1a", 0.9091, 0.6844, 0.2306]], "relaxed_in": "r²SCAN+U+rVV10 (U = 1.7 eV on Mn and 1 eV on V)", "starting_structure": "a guess, made by putting other elements into another crystal's structure, and relaxing or resizing it with learned potentials"}, "values": {"anisotropy_constant_MJ_per_m3": 0.15, "anisotropy_energy_meV_per_magnetic_atom": 0.086, "easy_axis": "[1 −0.76 −0.68]", "hard_axis": "[0.70 1 −0.23]", "direction_is_clear_of_the_known_error": null, "anisotropy_field_T": 0.99, "magnetic_hardness_parameter": 1.15, "bound_on_the_energy_product_kJ_per_m3": 28, "spin_magnetisation_T": 0.38, "orbital_moments_μB": {"spins along [1 −0.76 −0.68]": {"Mn": -0.005, "V": -0.013}, "spins along [0.59 −0.64 1]": {"Mn": 0.005, "V": -0.035}}}, "ground_state": {"method": "r²SCAN+U+rVV10", "program": "dft", "energy_above_hull_meV_per_atom": 0, "magnetic_order": "ferromagnetic"}, "notes_on_the_results": {"notes": ["These values may be far off, even in sign, since it is an insulator whose Mn has 4 of one spin's d orbitals, and none of the other's, over 80% full.", "Spin–orbit coupling is added to the collinear state by second variation. In r²SCAN the spin moments within atomic spheres are Mn 3.77, V 1.62 μB. This calculation leaves out the U, so its moments and gap differ from the ground state's. The magnetic atoms are taken to be those of Mn and V. Without spin–orbit coupling, and on a rough k-mesh, the gap is about 0.4 eV.", "The easiest direction comes out as [1 −0.76 −0.68]. Spins along [0.59 −0.64 1] cost 0.086 meV per magnetic atom more, and along [0.70 1 −0.23], the hardest, 0.094. The barrier between the first two is K = 0.148 MJ/m³, to within about 0.004 from the k-points and their smearing. In our tests on insulators semilocal functionals have missed by as much as this K, so which direction is easiest is in some doubt.", "In meV per magnetic atom, the energy along [0.59 −0.64 1] less that along [1 −0.76 −0.68] is made of +0.080 from spin–orbit coupling in second variation and +0.006 from the dipolar fields between the atoms (without a sample's shape). Half the change in each element's spin–orbit energy is Mn +0.190, V −0.058, Cl −0.050. That splits what two elements cause together equally between them, and would add up to the first part if second order were exact.", "Orbital moments are means over a site's atoms, projected on orthogonalised (Löwdin) atomic orbitals, in second variation, and positive where parallel to the atom's spin.", "The dipolar part is summed over the spin density of the run without spin–orbit coupling. It leaves out each atom's field on itself, taking an atom to be all the points that lie nearest to it. With touching spheres as the atoms, it would be +0.009 meV per magnetic atom, in place of +0.006.", "In its projected form, r²SCAN sees the spin density only along the direction that is being tested, so a tilt of the spins away from that direction has no exchange field. Symmetry lets the spins cant when they lie along some of these directions. The projected form leaves out the energy of that canting, which can exceed the whole anisotropy, and reverse its sign. Second variation in the multicollinear form, which includes canting but can also give an ion a false anisotropy, above all one of spin ½, would make the whole energy along [0.59 −0.64 1] less that along [1 −0.76 −0.68] +0.186 meV per magnetic atom, in place of +0.086.", "The finest k-mesh has 800 points, with a smearing of 0.05 eV. The directions are compared by their free energies at that smearing. The PAW data and the cutoff, of 528 eV, are the defaults of the DFT code."]}, "run_times": {"this_property": ["r²SCAN single point (8 atoms, 100 k-points, spin-polarised): 47 s on 4 vCPUs (Intel Xeon).", "NumPy and SciPy, dipolar sum over the spin density: 6 s on 4 vCPUs (Intel Xeon).", "r²SCAN single point with force-theorem magnetic anisotropy, continued from the converged state, 2 runs (8 atoms, 100 k-points, 800-point k-mesh for the non-self-consistent bands, spin-polarised): 6.0 to 6.8 min each on 4 vCPUs (Intel Xeon).", "Together these used 54 vCPU-minutes."]}}